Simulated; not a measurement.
{"formula": "LaMgFeSnO6", "space_group": "Pc", "property": "magnetic ordering temperature, exchange couplings and magnons", "method": {"name": "r²SCAN+U (U = 2.5 eV on Fe) fit to collinear orders' energies, with a classical Monte Carlo", "program": "The DFT code and UppASD 6.0.2", "known_error": "On oxides and fluorides with a U it was mostly too low, and came within a quarter of the measured ordering temperature for 7 of 9 in our first test but only 1 of 11 in a second, where it gave 0.1 to 2 times the measured one, and it was far too high for a ferromagnetic iodide."}, "notes": ["These values belong to the calculated collinear order, which may well not be the real one, and another order would have others.", "The couplings are from the energies of collinear orders, with the relaxed crystal held. 17 runs were made, in cells of up to 40 atoms. The k-meshes have 24 to 36 points.", "The model leaves out anisotropy, which can hold a collinear order against a small gain.", "The Curie–Weiss temperature is much rougher than an ordering temperature, and can have the wrong sign where couplings compete.", "A coupling's neighbours are the number of such pairs that an atom of its first site has, on average.", "With the same couplings, quantum spins S would have mean-field and Curie–Weiss temperatures (S + 1)/S times as large as these classical ones.", "With a U the couplings and magnons may still be too strong. Classical spins order too low, which can hide that in the temperature.", "The values leave out spin–orbit coupling.", "The remaining notes are on the crystal's structure and ground state.", "In our tests on oxides, the gap in r²SCAN with a U missed measured ones by 0.5 eV on average, and was about as often too wide as too narrow.", "r²SCAN+U can choose the wrong magnetic order, or give one to a crystal that really has none."], "caution": "Some of these results are doubtful; see the notes after them.", "values": {"neel_temperature_K": null, "mean_field_temperature_K": null, "curie_weiss_temperature_K": -86, "model_keeps_the_order": false, "magnon_bandwidth_meV": null, "mean_spins_with_what_they_induce_μB": {"Fe": 5.0}, "chief_couplings": [{"pair": "Fe–Fe", "distance_Å": 5.41, "neighbours": 2, "spins": "opposed", "J_meV": -1.33}, {"pair": "Fe–Fe", "distance_Å": 5.5, "neighbours": 2, "spins": "opposed", "J_meV": -2.56}, {"pair": "Fe–Fe", "distance_Å": 5.52, "neighbours": 2, "spins": "parallel", "J_meV": -2.02}, {"pair": "Fe–Fe", "distance_Å": 5.52, "neighbours": 2, "spins": "parallel", "J_meV": -1.15}, {"pair": "Fe–Fe", "distance_Å": 5.54, "neighbours": 2, "spins": "opposed", "J_meV": -0.89}, {"pair": "Fe–Fe", "distance_Å": 5.6, "neighbours": 2, "spins": "opposed", "J_meV": -3.31}, {"pair": "Fe–Fe", "distance_Å": 7.78, "neighbours": 2, "spins": "parallel", "J_meV": 0.11}]}, "structure": {"cell": {"a": 5.405, "b": 5.596, "c": 9.48, "beta": 124.35}, "sites": [["Mg", "2a", 0, 0.1913, 0], ["La", "2a", 0.4612, 0.2876, 0.501], ["Fe", "2a", 0.2233, 0.2485, 0.7524], ["Sn", "2a", 0.7206, 0.2502, 0.2487], ["O", "2a", 0.0637, 0.0188, 0.3159], ["O", "2a", 0.3434, 0.4438, 0.1882], ["O", "2a", 0.4347, 0.0279, 0.6902], ["O", "2a", 0.6148, 0.2788, 1.001], ["O", "2a", 0.8828, 0.1944, 0.5035], ["O", "2a", 0.9737, 0.442, 0.8148]], "relaxed_in": "r²SCAN+U (U = 2.5 eV on Fe)", "starting_structure": "a guess, made by putting other elements into a known structure and scaling its cell"}, "ground_state": {"method": "r²SCAN+U", "program": "dft", "energy_above_hull_meV_per_atom": 133, "magnetic_order": "antiferromagnetic"}, "notes_on_the_results": {"notes": ["They are fitted to E = −Σ J e·e over pairs of unit vectors, so a positive J favours parallel spins. There are 7 couplings, out to 7.8 Å, which take in those of longer bonds. The fit has no separate term for one bond within that reach, at 7.78 Å, so its coupling is either missing or taken in by others. The fit misses the energies by 0.02 meV per spin, where those energies span 16 meV per spin.", "All of one atom's couplings add up to: Fe +10.1 meV. In such a sum each counts as positive where it favours this order. In the model, parallel spins lie 16 meV per spin above this order, with the structure held.", "Cooled in UppASD, the model ends in a spiral or canted state, 0.31 meV per spin below this order. That gain is 5.7% of the cooled state's energy. In that state the Fe–Fe pairs at 5.52 Å that are parallel in this order have a mean cosine of +0.20, and the Fe–Fe pairs at 5.54 Å that are opposed in this order have a mean cosine of +0.22.", "In a classical Monte Carlo (UppASD) the cooled state orders at 20 K, against 41 K in mean field. Since that state isn't the collinear order that was calculated, neither of its temperatures is given as a value."]}, "run_times": {"this_property": ["r²SCAN+U single point, 16 runs (spin-polarised): from 11 s (20 atoms, 36 k-points) to 24 s (40 atoms, 24 k-points) on 16 vCPUs (AMD EPYC), summing to 5.1 min.", "r²SCAN+U single point (20 atoms, 36 k-points, spin-polarised): 26 s on 4 vCPUs (AMD EPYC).", "UppASD, classical Heisenberg Monte Carlo temperature scan with the model's ground state (4 spins and 28 couplings per cell, supercells of some thousands of spins): 60 s on 16 vCPUs (AMD EPYC).", "Together these used 99 vCPU-minutes."]}}